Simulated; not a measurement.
{"formula": "Mg3Nb2O8", "space_group": "Cmce", "property": "band gap under pressure", "method": {"name": "r²SCAN, from cells of slightly less and more volume with the shape and atoms relaxed, at 0 K", "program": "dft", "known_error": "In our tests of r²SCAN on nine mostly stiff crystals without moments, the gap's dE/d ln V was on average 1.0 eV from the measured one and its dE/dP 7 meV per GPa, though a soft crystal's error per GPa can be many times that."}, "notes": ["The remaining notes are on the crystal's structure and ground state.", "In a wide-gap oxide of Ti, V, Nb, Ta, Mo or W, the gap in r²SCAN is typically 0 to 15% below the measured edge of absorption, by our tests."], "caution": "Some of these results are doubtful; see the notes after them.", "structure": {"cell": {"a": 6.124, "b": 11.861, "c": 8.574}, "sites": [["Mg", "4a", 0, 0, 0], ["Mg", "8e", 0.25, 0.1305, 0.25], ["Nb", "8f", 0, 0.1246, 0.6176], ["O", "8f", 0, 0.0012, 0.2423], ["O", "8f", 0, 0.2434, 0.2322], ["O", "16g", 0.2418, 0.1162, 0.4917]], "relaxed_in": "r²SCAN", "starting_structure": "a guess, made by putting other elements into another crystal's structure, and relaxing or resizing it with learned potentials"}, "values": {"gap_slope_with_pressure_meV_per_GPa": -4.1, "gap_slope_with_log_volume_eV": 0.45, "least_direct_gap_slope_with_log_volume_eV": -0.85, "hydrostatic_bulk_modulus_GPa": 111}, "ground_state": {"method": "r²SCAN", "program": "dft", "energy_above_hull_meV_per_atom": 46, "band_gap_eV": 4.99, "magnetic_order": "none"}, "notes_on_the_results": {"notes": ["With 2% less and more volume (steps of 0.02 in ln V), and the shape and atoms relaxed, the pressure changes by +2.29 and −2.13 GPa, which is a bulk modulus of 111 GPa. Each 1% of volume changes a by 0.36%, b by 0.33% and c by 0.32%.", "The r²SCAN gap changes by −10 meV when squeezed and by +8 meV when stretched, so dE/d ln V is 0.45 eV and dE/dP is −4.1 meV per GPa.", "The least direct gap changes by +17 meV when squeezed and by −17 meV when stretched, so its dE/d ln V is −0.85 eV and its dE/dP is 7.7 meV per GPa.", "A slope of under 1 eV in the volume is within the method's error, so even its sign is unsure."]}, "run_times": {"this_property": ["r²SCAN relaxation in a fixed cell, 6 runs (26 atoms, 144 k-points): from 15 s (2 steps) to 29 s (4 steps) on 16 vCPUs (AMD EPYC), summing to 2.3 min.", "r²SCAN single point with band energies, 3 runs (26 atoms): from 9 s (36 k-points, bands at 41 k-points) to 12 s (45 k-points, bands at 41 k-points) on 16 vCPUs (AMD EPYC), summing to 31 s.", "Together these used 45 vCPU-minutes."]}}